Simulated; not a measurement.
{"formula": "La3Cu9In2", "space_group": "Immm", "property": "optical response and colour of a metal", "method": {"name": "r²SCAN", "program": "dft", "known_error": "In our tests on 21 metals, its reflectance near 633 nm missed the measured one by 4 percentage points in the median, but by 19 to 28 in copper, TiN and AuAl₂, and in an earlier test by 38 in VN."}, "notes": ["The spectrum is that of independent particles, without local fields or spin–orbit coupling. The free electrons' damping isn't calculated, but taken as 0.1 eV. The transitions between bands are smeared by 0.1 eV, and their lifetimes, which would smooth peaks and dips, are left out.", "A reflectance is a flat surface's at normal incidence, and the colour is that of its mirror reflection in daylight. They and ε are means over polarisations. The film is free-standing and has that mean ε, and the sunlight is AM1.5G. The sphere is far smaller than the wavelength, and a value for a range is a mean over photon energy.", "r²SCAN puts the filled d bands of Cu too high, so any transitions from them begin too low, in a true metal by some tenths of an eV. r²SCAN misplaces the f levels of La, so the transitions from or to them are unreliable.", "The lowest plasmon is taken as the first energy at which ε₁ rises through zero with an ε₂ under 2, or under 5 if that zero is sharp. The strongest peak of energy loss can lie far higher. Over 8 eV ε₁ often grazes zero, so the plasmon can be many eV wide, and another zero could have counted. Its energy hasn't been tested against measurement."], "values": {"unscreened_plasma_energy_of_free_electrons_eV": 3.44, "least_unscreened_plasma_energy_over_polarisations_eV": 3.2, "polarisation_of_plasmon_and_onset": "along a", "lowest_plasmon_eV": 12.33, "interband_onset_eV": null, "reflectance_percent": {"450 nm": 52, "550 nm": 60, "633 nm": 63, "650 nm": 63}, "permittivity_at_633_nm": {"ε1": -8.2, "ε2": 17}, "interband_ε2": {"0.5 eV": 105, "0.75 eV": 60, "1 eV": 43, "1.25 eV": 33, "1.5 eV": 25, "2 eV": 16, "3 eV": 9.9, "5 eV": 6.1}, "plasmonic_quality_−ε1/ε2_at_633_nm": 0.48, "colour_CIELAB": {"L*": 81, "a*": 0, "b*": 6, "C*": 6}, "sunlight_absorbed_by_an_opaque_piece_percent": 36, "daylight_through_a_10_nm_film_percent": 28, "width_of_hyperbolic_range_eV": 0.0, "absorption_of_a_small_sphere_in_water_um2_per_um3": {"400 to 700 nm": 20, "700 to 1350 nm": 4.6}, "mean_interband_ε2_from_800_to_2500_nm": 48}, "structure": {"cell": {"a": 4.356, "b": 8.742, "c": 13.487}, "sites": [["La", "2a", 0, 0, 0], ["La", "4i", 0, 0, 0.2866], ["Cu", "2d", 0.5, 0, 0.5], ["Cu", "8l", 0, 0.2885, 0.1348], ["Cu", "8l", 0, 0.3528, 0.3331], ["In", "4h", 0, 0.1882, 0.5]], "relaxed_in": "r²SCAN", "starting_structure": "a guess, made by putting other elements into a known structure and scaling its cell"}, "ground_state": {"method": "r²SCAN", "program": "dft", "energy_above_hull_meV_per_atom": 71, "magnetic_order": "none"}, "notes_on_the_results": {"notes": ["The free electrons' plasma energy is 3.44 eV (3.8 along a, 3.2 along b and 3.3 along c). The plasmon is given for light polarised along a, where the crystal conducts best. With the transitions between bands, the lowest plasmon lies at 12.33 eV, where that polarisation's ε₁ rises through zero and ε₂, with the free electrons' part, is 0.68.", "For light polarised along a, the ε₂ of the transitions between bands is already over 1 at 0.3 eV, the lowest energy that is looked at, so no onset is given. A clear window, in which it stays under 1 just above the plasmon, is looked for only where the plasmon lies under 5 eV.", "At 633 nm, depending on the polarisation, it reflects 66% along a, 61% along b and 60% along c, a contrast of 5 points by the unrounded values.", "The absorption of a small sphere of it in water has no strong, clear peak between 0.5 and 5 eV, but rises to 86 μm² per μm³ by 5 eV. The sphere's plasmon needs ε₁ near −3.5 and a small ε₂."]}, "run_times": {"this_property": ["r²SCAN single point with independent-particle optics (14 atoms, 288 k-points, 144-point k-mesh for the optics, 228 bands, k·p interpolation between the k-points): 7.5 min on 4 vCPUs (Intel Xeon)."]}}